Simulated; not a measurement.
{"formula": "Sc2CoB6", "space_group": "Pbam", "property": "relaxed structure and formation energy", "method": {"name": "r²SCAN", "program": "dft", "known_error": "On magnetic metals in our tests, it missed measured formation enthalpies by 0.08 eV per atom and volumes by 2% on average. Its competing phases and elements may have used any of our builds. Put on one zero, their energies agreed within 0.13 meV per atom in nine of ten, but about one magnetic run in fifty ended in another state."}, "notes": ["A learned potential took the relaxation's first steps, and DFT finished it. No distortion of lower symmetry was looked for, except any that an order of spins or orbitals brings, so the crystal may be unstable against one.", "The hull is built from a list of measured and predicted phases of these elements, in the same method. Most of those were relaxed by a learned potential and then loosely by DFT, which in a few left the potential's cell as it was.", "In our tests the cohesive energies of 22 transition metals missed by 0.4 eV per atom on average, and a compound carries its elements' errors in proportion.", "The states at the Fermi level are averaged over about 0.1 eV.", "A label such as Sc1 counts that element's sites, in the structure's order.", "The formation energy is relative to hcp Sc (ferromagnetic in r²SCAN, unlike the real metal; the moments lower that metal by about 40 meV per Sc atom), ferromagnetic fcc Co (lower in r²SCAN than its usual form) and α-rhombohedral B.", "Our list of phases has no other structure of this formula, so none was compared.", "r²SCAN puts the magnetic metals Cr, Fe and Co too low in energy beside many of their compounds, so one that has been made can seem unstable, most of all where that element is among its competing phases. In our tests, the formation energies of CoSb, Co₂P, Zr₂Co, HfCo₂, FeGe, FeSi and Cr₃Si lay about 0.1 to 0.2 eV per atom above measured ones, but those of Pt's alloys with Cr or Fe (CrPt₃, FePt, FePt₃ and Fe₃Pt) lay about as far below.", "r²SCAN can give a metal moments that are too large, or that the real one lacks, and can choose the wrong order."], "values": {"formation_energy_eV_per_atom": -0.752, "energy_above_hull_meV_per_atom": 0, "cohesive_energy_eV_per_atom": 6.3, "band_gap_eV": 0.0, "states_at_fermi_level_per_eV_per_atom": 0.24, "unenhanced_sommerfeld_coefficient_mJ_per_K2_per_mol_of_atoms": 0.56, "density_g_per_cm3": 4.34, "volume_Å3_per_atom": 9.08, "magnetic_order": "ferromagnetic", "kind_of_order_is_decided_in_this_method": true, "net_moment_μB_per_formula_unit": 1.1, "dimensions_of_bonding": 3, "is_polar": false, "nearest_neighbours_Å": {"B–B": 1.68, "Co–B": 2.2, "Sc–B": 2.43}, "neighbours": {"Sc1": "12 B at 2.43 to 2.46 Å, 2 Co at 2.73 Å and 6 Sc at 3.03 to 3.36 Å", "Sc2": "14 B at 2.57 to 2.64 Å, 3 Co (1 at 2.97, 1 at 3.00 and 1 at 3.05 Å) and 6 Sc at 3.34 to 3.65 Å", "Co": "10 B at 2.20 to 2.26 Å and 5 Sc at 2.73 to 3.05 Å", "B1, B2, B4 and B5": "3 B at 1.68 to 1.78 Å, 2 Co at 2.20 to 2.26 Å and 4 Sc at 2.43 to 2.64 Å", "B3": "3 B (1 at 1.74, 1 at 1.77 and 1 at 1.92 Å) and 6 Sc (4 at 2.45 and 2 at 2.63 Å)", "B6": "3 B (1 at 1.73, 1 at 1.77 and 1 at 1.78 Å), 2 Co at 2.22 Å and 4 Sc (2 at 2.45 and 2 at 2.57 Å)"}, "shortest_distances_of_other_pairs_Å": {"Co–Co": 3.35}, "lowest_mixture_of_other_formulas": [{"formula": "ScCoB4", "space_group": "Pbam", "share_of_atoms": 0.667, "formation_energy_eV_per_atom": -0.651, "structure_is_from": "the Materials Project"}, {"formula": "ScB2", "space_group": "P6/mmm", "share_of_atoms": 0.333, "formation_energy_eV_per_atom": -0.903, "structure_is_from": "the Materials Project"}], "energy_above_that_mixture_meV_per_atom": -17}, "structure": {"cell": {"a": 8.802, "b": 11.101, "c": 3.346}, "sites": [["Sc", "4g", 0.0559, 0.1291, 0], ["Sc", "4g", 0.1777, 0.4151, 0], ["Co", "4g", 0.1414, 0.6808, 0], ["B", "4h", 0.0166, 0.2885, 0.5], ["B", "4h", 0.0534, 0.5655, 0.5], ["B", "4h", 0.1031, 0.9724, 0.5], ["B", "4h", 0.1333, 0.8175, 0.5], ["B", "4h", 0.205, 0.2375, 0.5], ["B", "4h", 0.2504, 0.0808, 0.5]], "relaxed_in": "r²SCAN", "before_relaxation": {"source": "a calculated one from the Open Quantum Materials Database", "space_group": "Pbam", "cell": {"a": 8.816, "b": 11.094, "c": 3.326}, "sites": [["Sc", "4g", 0.0565, 0.1286, 0], ["Sc", "4g", 0.1791, 0.4146, 0], ["Co", "4g", 0.141, 0.6808, 0], ["B", "4h", 0.0178, 0.2883, 0.5], ["B", "4h", 0.0537, 0.5653, 0.5], ["B", "4h", 0.1034, 0.9722, 0.5], ["B", "4h", 0.1319, 0.8171, 0.5], ["B", "4h", 0.2055, 0.2371, 0.5], ["B", "4h", 0.25, 0.0803, 0.5]]}}, "notes_on_the_results": {"notes": ["The relaxed crystal is itself among the listed phases, one from OQMD."]}, "run_times": {"relaxation_and_ground_state": ["The learned potential PET-OMat, first guess at the structure, which DFT may not use (36 atoms): 7 s on 4 vCPUs (Intel Xeon).", "r²SCAN single point, 21 runs: from 10 s (36 atoms, 144 k-points, light settings) to 2.1 min (144 atoms, 48 k-points, spin-polarised, light settings) on 16 vCPUs (AMD EPYC), summing to 15 min.", "r²SCAN relaxation, 2 runs (spin-polarised): 35 s (36 atoms, 144 k-points, 6 steps) and 86 s (72 atoms, 72 k-points, 5 steps) on 16 vCPUs (AMD EPYC).", "r²SCAN single point with band energies (36 atoms, 288 k-points, bands at 156 k-points, spin-polarised): 88 s on 16 vCPUs (AMD EPYC).", "Together these used 4.9 vCPU-hours."]}}